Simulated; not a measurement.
{"formula": "Y2Hf2O7", "space_group": "Fd-3m", "property": "surface energy and band edges", "of": {"face": "(2 1 1)", "terminations": ["half a plane of O, with Y (out of YHf) at 0.16 Å, half a plane of O at 0.31 Å, half a plane of O at 0.91 Å and YHfO at 1.22 Å beneath it as cut", "half a plane of O, with half a plane of O at 0.60 Å, Hf (out of YHf) at 0.75 Å, half a plane of O at 0.91 Å and O at 1.51 Å beneath it as cut"]}, "method": {"name": "r²SCAN on a slab", "program": "dft"}, "notes": ["The cut isn't flat, but goes round some atoms.", "The cut breaks 13.4 Y–O (2.26 to 2.51 Å) and 7.5 Hf–O (2.07 Å) bonds per nm², for the two new faces together.", "The slab's two sides differ, so its energy and stress are their means, and any pair of numbers is in the order of the terminations.", "The slab is bare and stoichiometric. A learned potential (PET-OMat) chose its cut.", "The values leave out spin–orbit coupling.", "The remaining notes are on the crystal's structure and ground state.", "The gap in r²SCAN is typically 20 to 30% too narrow, by our tests."], "caution": "Some of these results are doubtful; see the notes after them.", "structure": {"origin_choice": 2, "cell": {"a": 10.457}, "sites": [["Y", "16c", 0, 0, 0], ["Hf", "16d", 0.5, 0.5, 0.5], ["O", "8a", 0.125, 0.125, 0.125], ["O", "48f", 0.4117, 0.125, 0.125]], "relaxed_in": "r²SCAN", "starting_structure": "a calculated one from the Materials Project", "slab": {"atoms": 176, "thickness_A": 17.1, "surface_cell": {"a": 7.39, "b": 18.11, "gamma": 90.0}}}, "values": {"mean_surface_energy_J_per_m2": null, "ionisation_energy_eV": null, "electron_affinity_eV": null}, "ground_state": {"method": "r²SCAN", "program": "dft", "energy_above_hull_meV_per_atom": 34, "magnetic_order": "none"}, "notes_on_the_results": {"notes": ["As cut, the slab has an electric field inside, from a polar cut or from charge that passes between its sides, and it wasn't relaxed. Another termination of this face needn't have one. Such a field tilts a slab's levels, and makes its energy depend on its thickness. So its figures are unreliable, and none is given as a value."], "on_the_method": {"known_error": "None applies, since it gives no value."}}, "run_times": {"this_property": ["The learned potential PET-OMat, first guess at the structure, which DFT may not use (22 atoms): 13 s on 4 vCPUs (AMD EPYC).", "The learned potential PET-OMat, screening and relaxations of candidate slabs, 6 runs: from 1.8 min (at most 128 atoms, 1 face) to 8.0 min (at most 128 atoms, 7 faces) on 16 vCPUs (AMD EPYC), summing to 24 min.", "r²SCAN relaxation in a fixed cell (66 atoms, 6 k-points, cell with vacuum, 8 steps): 5.4 min on 4 vCPUs (Intel Xeon 6975P-C).", "r²SCAN relaxation in a fixed cell (110 atoms, 6 k-points, cell with vacuum, 9 steps): 9 s on one H100 GPU.", "r²SCAN single point, 5 runs: from 18 s (22 atoms, 42 k-points) to 2.4 min (110 atoms, 6 k-points, cell with vacuum) on 4 vCPUs, summing to 5.5 min.", "r²SCAN single point, 5 runs: from 69 s (22 atoms, 896 k-points) to 15 min (132 atoms, 40 k-points, cell with vacuum) on 16 vCPUs (AMD EPYC), summing to 25 min.", "r²SCAN single point (176 atoms, 32 k-points, cell with vacuum): 27 s on one H100 GPU.", "r²SCAN single point with band energies, 3 runs (6 k-points, cell with vacuum): from 2.8 min (110 atoms, bands at 14 k-points) to 11 min (176 atoms, bands at 10 k-points) on 16 vCPUs (Intel Xeon), summing to 24 min.", "r²SCAN single point with band energies (22 atoms, 16 k-points, bands at 1 k-point): 11 s on 4 vCPUs (Intel Xeon).", "HSE06 single point (22 atoms, 16 k-points): 31 s on 16 vCPUs (Intel Xeon).", "r²SCAN single point, 4 runs: from 18 s (22 atoms, 36 k-points) to 73 s (66 atoms, 4 k-points, cell with vacuum) on 4 vCPUs (Intel Xeon), summing to 2.9 min.", "r²SCAN single point, 15 runs: from 16 s (66 atoms, 9 k-points, cell with vacuum) to 15 min (176 atoms, 24 k-points, cell with vacuum) on 16 vCPUs, summing to 50 min.", "r²SCAN single point (176 atoms, 30 k-points, cell with vacuum): 12 min on 32 vCPUs (Intel Xeon).", "HSE06 single point, 2 runs (cell with vacuum): 1.7 min (110 atoms, 2 k-points) and 2.6 min (66 atoms, 4 k-points) on 16 vCPUs.", "r²SCAN relaxation in a fixed cell, 4 runs (3 k-points, cell with vacuum): from 1.9 min (110 atoms, 6 steps) to 3.8 min (176 atoms, 7 steps) on 16 vCPUs, summing to 11 min.", "r²SCAN single point with band energies (22 atoms, 3×3×3 k-mesh, bands at 1 k-point): 7 s on 4 vCPUs (Intel Xeon 6975P-C).", "Together these used 45 vCPU-hours and 35 s of an H100.", "These runs were for 8 cuts of its faces together."]}}